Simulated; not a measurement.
{"formula": "Sr3Sn2Si2", "space_group": "Immm", "property": "orbital make-up of the electronic states", "method": {"name": "r²SCAN, with Löwdin's projections of the states", "program": "our DFT code", "known_error": "In our tests on 61 crystals, our DFT code and VASP agreed within 0.05 eV on a centre and 1 point on a share nine times in ten, but another choice of orbitals often changes a share by 10 to 60% of itself, and typically moves a centre by 0.1 eV, or by 0.3 for an early metal's d and 0.7 for a metal's p."}, "notes": ["Our DFT code projects the states on free atoms' orbitals, made orthogonal by Löwdin's method, and our own script averages over energy, so counts and shares are approximate.", "A shell's centre is the mean energy of the middle 80% of its filled states, over all its element's atoms, and its marks are the means around their 10% and 90% points. Its count includes its share of the bonds, so a formally empty shell has one too.", "Energies are from the Fermi level, and states are counted down to −17 eV. A shell may have gaps between its marks, so its centre is a mean and needn't be a level. Weight in a distant band can pull a mark far out, and the centre too.", "Densities of states are of both spins, and are converged to about 5%, except beside narrow peaks and in dips. Those at the Fermi level are averaged over about 0.1 eV, so beside a steep edge they take in its tail.", "The rest of the states lies in shells that aren't named, such as most elements' outer s, or in no orbital, as between the atoms. Most metals' empty p shells aren't projected on, so their neighbours' counts and shares take in part of that weight.", "The empty d shell of Sr is projected on for the shares, and not for the counts.", "The d shell of Sr is wide enough to take in part of the neighbours' states, so its weight at the Fermi level can be too high.", "These states are calculated without spin–orbit coupling, which would split Sn 5p."], "structure": {"cell": {"a": 4.373, "b": 4.913, "c": 19.358}, "sites": [["Sr", "2a", 0, 0, 0], ["Sr", "4j", 0.5, 0, 0.1791], ["Sn", "4j", 0.5, 0, 0.3583], ["Si", "4i", 0, 0, 0.4383]], "relaxed_in": "r²SCAN", "starting_structure": "a calculated one from the Alexandria database"}, "values": {"filled_shells": {"Sn 5s": {"electrons_per_atom": 1.5, "centre_eV": -7.72, "lower_mark_eV": -9.9, "upper_mark_eV": -3.9}, "Sn 5p": {"electrons_per_atom": 3.5, "centre_eV": -2.58, "lower_mark_eV": -5.6, "upper_mark_eV": -0.9}, "Si 3p": {"electrons_per_atom": 3.3, "centre_eV": -3.29, "lower_mark_eV": -7.7, "upper_mark_eV": -0.9}}, "states_at_the_fermi_level_per_eV_per_atom": 0.51, "mean_states_per_eV_per_atom_in_ranges_from_the_fermi_level": {"−1.5 to 0 eV": 0.32, "−0.3 to 0 eV": 0.49, "0 to 0.3 eV": 0.58, "0 to 1.5 eV": 0.53}, "shares_at_the_fermi_level_percent": {"Sr 4d": 45, "Si 3p": 24, "Sn 5p": 15, "Sn 5s": 3, "the rest": 13}, "states_at_the_fermi_level_per_eV_per_atom_of_its_element": {"Sr 4d": 0.54, "Sn 5s": 0.051, "Sn 5p": 0.27, "Si 3p": 0.44}}, "ground_state": {"method": "r²SCAN", "program": "our DFT code", "energy_above_hull_meV_per_atom": 89, "magnetic_order": "none"}, "notes_on_the_results": {"notes": ["Within 1.5 eV of the Fermi level the density of states, per eV and atom and averaged over about 0.1 eV, is highest (0.79) at +0.45 eV. It stays above half of that from −0.28 to +0.72 eV. Within 1.5 eV of the Fermi level it is lowest (0.25) at −1.10 eV."]}, "run_times": {"this_property": ["Our DFT code, r²SCAN single point with density of states, 2 runs (7 atoms, 8×8×8 k-mesh, 16×16×16 k-mesh for the density of states): 68 to 76 s each on 16 vCPUs (Intel Xeon).", "Of these, the runs added for the analysis of the shells (methods run: r²SCAN) used 20 vCPU-minutes.", "Of these, the runs added for the analysis of the Fermi level (methods run: r²SCAN) used 18 vCPU-minutes.", "A calculation may also rest on runs that weren't added for it."]}}